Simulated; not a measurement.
{"formula": "C12H8F12I2N2", "space_group": "P-1", "property": "electric field gradients and quadrupole couplings", "method": {"name": "r²SCAN+rVV10", "program": "dft", "known_error": "In our tests on 74 crystals, 83 quadrupole couplings of various elements lay typically 10% from the measured ones, and within 25% four times in five, though small ones can be far off."}, "notes": ["The gradients are for atoms at rest. Vzz is the tensor's principal value of largest size. A coupling is the size of eQVzz/h, for the isotope's tabulated quadrupole moment Q (Stone, IAEA, INDC(NDS)-0833, 2021). A site's number counts its element's sites in the structure's order.", "Spin–orbit coupling is left out, which can move the gradients at and beside I. In our tests it moved some heavy elements' by next to nothing, and Bi's in Bi₂Se₃ by over half.", "Our tests had no ²H, and no ¹⁴N in a molecule. Where water or a CH₃, NH₃ or NH₄ group turns, a measured coupling is an average, and can be far smaller.", "The remaining notes are on the crystal's structure and ground state.", "In a crystal of molecules, the gap in r²SCAN+rVV10 was typically 35 to 45% narrower than by G₀W₀ in our tests.", "With spin–orbit coupling a gap in r²SCAN+rVV10 is usually too narrow, so it needn't be nearer the real one than the gap without."], "caution": "Some of these results are doubtful; see the notes after them.", "values": {"sites": {"C1": {"Vzz_1e21_V_per_m2": -4.14, "asymmetry": 0.02}, "C2": {"Vzz_1e21_V_per_m2": 2.92, "asymmetry": 0.94}, "C3": {"Vzz_1e21_V_per_m2": -3.67, "asymmetry": 0.9}, "C4": {"Vzz_1e21_V_per_m2": -3.71, "asymmetry": 0.93}, "C5": {"Vzz_1e21_V_per_m2": 2.06, "asymmetry": 0.4}, "C6": {"Vzz_1e21_V_per_m2": 1.2, "asymmetry": 0.75}, "H1": {"Vzz_1e21_V_per_m2": 2.72, "asymmetry": 0.04, "isotope": "2H", "quadrupole_coupling_size_MHz": 0.188, "highest_NQR_line_MHz": 0.143}, "H2": {"Vzz_1e21_V_per_m2": 2.69, "asymmetry": 0.04, "isotope": "2H", "quadrupole_coupling_size_MHz": 0.186, "highest_NQR_line_MHz": 0.141}, "H3": {"Vzz_1e21_V_per_m2": 2.69, "asymmetry": 0.05, "isotope": "2H", "quadrupole_coupling_size_MHz": 0.186, "highest_NQR_line_MHz": 0.141}, "H4": {"Vzz_1e21_V_per_m2": 2.63, "asymmetry": 0.06, "isotope": "2H", "quadrupole_coupling_size_MHz": 0.182, "highest_NQR_line_MHz": 0.139}, "N": {"Vzz_1e21_V_per_m2": -7.29, "asymmetry": 0.07, "isotope": "14N", "quadrupole_coupling_size_MHz": 3.6, "highest_NQR_line_MHz": 2.77}, "I": {"Vzz_1e21_V_per_m2": 124, "asymmetry": 0.01, "Vzz_axis": "towards a neighbouring C", "isotope": "127I", "quadrupole_coupling_size_MHz": 2067, "highest_NQR_line_MHz": 620}, "F1": {"Vzz_1e21_V_per_m2": 28.2, "asymmetry": 0.04}, "F2": {"Vzz_1e21_V_per_m2": 28.0, "asymmetry": 0.04}, "F3": {"Vzz_1e21_V_per_m2": 28.5, "asymmetry": 0.1}, "F4": {"Vzz_1e21_V_per_m2": 28.7, "asymmetry": 0.1}, "F5": {"Vzz_1e21_V_per_m2": 28.3, "asymmetry": 0.08}, "F6": {"Vzz_1e21_V_per_m2": 28.4, "asymmetry": 0.09}}}, "structure": {"cell": {"a": 5.194, "b": 6.682, "c": 13.685, "alpha": 74.67, "beta": 84.75, "gamma": 73.86}, "sites": [["C", "2i", 0.02, 0.29, 0.0964], ["C", "2i", 0.0323, 0.7369, 0.3245], ["C", "2i", 0.0617, 0.0356, 0.5405], ["C", "2i", 0.1518, 0.8329, 0.396], ["C", "2i", 0.2998, 0.1844, 0.0834], ["C", "2i", 0.3507, 0.0532, 0.0039], ["H", "2i", 0.2401, 0.9303, 0.0247], ["H", "2i", 0.2777, 0.1593, 0.9305], ["H", "2i", 0.3751, 0.0816, 0.157], ["H", "2i", 0.408, 0.309, 0.0621], ["N", "2i", 0.2031, 0.6237, 0.8941], ["I", "2i", 0.3496, 0.5729, 0.2359], ["F", "2i", 0.1003, 0.4016, 0.6203], ["F", "2i", 0.1421, 0.1036, 0.7381], ["F", "2i", 0.227, 0.1558, 0.4925], ["F", "2i", 0.2039, 0.8593, 0.6056], ["F", "2i", 0.2919, 0.9664, 0.339], ["F", "2i", 0.3194, 0.6696, 0.4587]], "relaxed_in": "r²SCAN+rVV10", "starting_structure": "a measured one from the Crystallography Open Database"}, "ground_state": {"method": "r²SCAN+rVV10", "program": "dft", "energy_above_hull_meV_per_atom": 312, "magnetic_order": "none"}, "notes_on_the_results": {"notes": ["By Löwdin's projections, I's p orbital along the axis of Vzz holds 1.03 electrons, and the two across it 1.94 each on average. These counts move charge from anions to cations, so they compare only between sites with like neighbours, and to about 0.03 electron. In our tests such counts followed large changes of a gradient, but not always those of about 10%.", "Where the asymmetry is near 1, Vzz's sign and axis say little."]}, "run_times": {"this_property": ["r²SCAN+rVV10 single point with electric field gradients (36 atoms, 100 k-points): 21 s on 16 vCPUs (AMD EPYC).", "r²SCAN+rVV10 single point (36 atoms, 100 k-points): 31 s on 16 vCPUs (AMD EPYC).", "Together these used 14 vCPU-minutes."]}}